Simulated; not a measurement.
{"formula": "Mn2Ga2S5", "space_group": "P-3m1", "property": "electric field gradients and quadrupole couplings", "method": {"name": "r²SCAN+rVV10", "program": "dft", "known_error": "In our tests on 74 crystals, none a known magnet or with a U, 83 quadrupole couplings lay typically 10% from the measured ones, but small ones can be far off, and in four salts with nearly degenerate d orbitals Fe's Mössbauer splittings were mostly 1.6 to 3 times too large."}, "notes": ["The gradients are for atoms at rest. Vzz is the tensor's principal value of largest size. A coupling is the size of eQVzz/h, for the isotope's tabulated quadrupole moment Q (Stone, IAEA, INDC(NDS)-0833, 2021). A site's number counts its element's sites in the structure's order.", "The gradients are those of the magnetic state, whose order, uneven filling of the orbitals or slight distortion can give a site a gradient or an asymmetry that the structure's symmetry forbids. Where it makes a site's atoms differ, the largest is given. An NQR line leaves out the hyperfine field of that order, which would split it.", "The remaining notes are on the crystal's structure and ground state.", "Without a U, the gap in r²SCAN+rVV10 of a compound with moments on an open d shell can be several times too narrow.", "r²SCAN+rVV10 can choose the wrong magnetic order, or give one to a crystal that really has none."], "caution": "The crystal's structure or ground state is in some doubt; see the notes after the results.", "values": {"sites": {"Mn": {"Vzz_1e21_V_per_m2": 0.195, "asymmetry": 0.63, "isotope": "55Mn", "quadrupole_coupling_size_MHz": 1.56, "highest_NQR_line_MHz": 0.438}, "Ga": {"Vzz_1e21_V_per_m2": -6.35, "asymmetry": 0.01, "Vzz_axis": "along c (towards a neighbouring S)", "isotope": "69Ga", "quadrupole_coupling_size_MHz": 26.3, "highest_NQR_line_MHz": 13.1}, "S1": {"Vzz_1e21_V_per_m2": 0.33, "asymmetry": 0.21, "isotope": "33S", "quadrupole_coupling_size_MHz": 0.556, "highest_NQR_line_MHz": 0.28}, "S2": {"Vzz_1e21_V_per_m2": -8.39, "asymmetry": 0.01, "isotope": "33S", "quadrupole_coupling_size_MHz": 14.1, "highest_NQR_line_MHz": 7.04}, "S3": {"Vzz_1e21_V_per_m2": 12.2, "asymmetry": 0.01, "isotope": "33S", "quadrupole_coupling_size_MHz": 20.5, "highest_NQR_line_MHz": 10.2}}}, "structure": {"cell": {"a": 3.671, "c": 15.216}, "sites": [["Mn", "2d", "1/3", "2/3", 0.0985], ["Ga", "2d", "1/3", "2/3", 0.6698], ["S", "1a", 0, 0, 0], ["S", "2d", "1/3", "2/3", 0.3958], ["S", "2d", "1/3", "2/3", 0.8136]], "relaxed_in": "r²SCAN+rVV10", "starting_structure": "a calculated one from the Materials Project"}, "ground_state": {"method": "r²SCAN+rVV10", "program": "dft", "energy_above_hull_meV_per_atom": 14, "magnetic_order": "antiferromagnetic"}, "notes_on_the_results": {"notes": ["By Löwdin's projections, Ga's p orbital along the axis of Vzz holds 0.59 electrons, and the two across it 0.54 each on average. These counts move charge from anions to cations, so they compare only between sites with like neighbours, and to about 0.03 electron. So small an imbalance says little about the gradient.", "The remaining notes are on the crystal's structure and ground state.", "In its magnetic order, a distortion shifts atoms by up to 0.03 Å, which is averaged out in the structure that is given."]}, "run_times": {"this_property": ["r²SCAN+rVV10 single point with electric field gradients (18 atoms, 100 k-points, spin-polarised): 20 s on 16 vCPUs (Intel Xeon).", "r²SCAN+rVV10 single point (18 atoms, 100 k-points, spin-polarised): 24 s on 16 vCPUs (Intel Xeon).", "Together these used 12 vCPU-minutes."]}}